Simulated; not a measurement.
{"formula": "YbCl2", "space_group": "Pbca", "property": "relaxed structure and ground state", "method": {"name": "PBEsol", "program": "dft", "in_general": "The crystal is relaxed with density functional theory in a plane-wave PAW code, using PBEsol, a GGA functional, with spin. DFT starts from a learned potential's guess (PET-MAD or PET-OMat) where that lies near the starting structure, and from the starting structure too where the guess goes far. A few collinear magnetic orders are tried wherever a moment survives, and the relaxation keeps the starting symmetry unless such an order lowers it. All this is at 0 K, for perfectly ordered crystals, without zero-point energy, spin–orbit coupling, a Hubbard U or long-range dispersion forces.", "caveats": ["PBEsol puts Yb's filled 4f levels too high, which narrows the gap of a compound of divalent Yb or closes it, and its volume can be 10% too small."]}, "notes": ["PBEsol puts Yb's filled 4f levels too high, which narrows the gap of a compound of divalent Yb or closes it, and its volume can be 10% too small."], "caution": "Some of these results are doubtful; see the notes after them.", "values": {"volume_Å3_per_atom": 23.9, "density_g_per_cm3": 5.65, "formation_energy_eV_per_atom": -2.324, "band_gap_eV": 1.0, "least_direct_gap_eV": 1.0, "magnetic_order": "none"}, "structure": {"cell": {"a": 6.565, "b": 12.821, "c": 6.815}, "sites": [["Yb", "8c", 0.2301, 0.1109, 0.0478], ["Cl", "8c", 0.0033, 0.031, 0.7349], ["Cl", "8c", 0.1479, 0.7055, 0.3873]], "relaxed_in": "PBEsol", "starting_structure": "a calculated one from the Materials Project", "before_relaxation": {"space_group": "Pbca", "cell": {"a": 6.635, "b": 13.047, "c": 6.851}, "sites": [["Yb", "8c", 0.2323, 0.1123, 0.0446], ["Cl", "8c", 0.0001, 0.0276, 0.7378], ["Cl", "8c", 0.1372, 0.7086, 0.379]]}}, "notes_on_the_results": {"notes": ["Relaxed YbCl₂: space group Pbca, 24 atoms in the primitive cell, 23.90 Å³ per atom, 5.65 g/cm³", "Neighbours: Yb has 7 Cl at 2.72 to 2.83 Å. Cl1 has 4 Yb (2 at 2.80, 1 at 2.82 and 1 at 2.83 Å). Cl2 has 3 Yb (1 at 2.72, 1 at 2.73 and 1 at 2.80 Å).", "DFT ends in this structure both from the starting structure and from a learned potential's guess.", "Formation energy: −2.324 eV per atom, from fcc Yb (space group Fm-3m) and Cl₂ molecules.", "Magnetism: no moments survive from a start with parallel spins.", "Band gap (PBEsol): 1.00 eV, direct, at Γ. The valence bands are as high at the zone-boundary point k = (0.5, 0, 0), to within 0.01 eV. But PBEsol puts ytterbium's filled 4f states too high, so the real gap may be much wider. Here k is in the reciprocal axes of the conventional cell."], "on_the_method": {"caveats": ["The valence bands are as high at the zone-boundary point k = (0.5, 0, 0), to within 0.01 eV. But PBEsol puts ytterbium's filled 4f states too high, so the real gap may be much wider."]}}, "run_times": {"this_calculation": ["PBEsol single point, 3 runs (24 atoms): from 19 s (64 k-points) to 55 s (18 k-points, spin-polarised) on 4 vCPUs (AMD EPYC), summing to 2.1 min.", "PBEsol relaxation (24 atoms, 36 k-points, 6 steps): 27 s on 16 vCPUs (AMD EPYC).", "PBEsol relaxation (24 atoms, 18 k-points, 4 steps): 42 s on 4 vCPUs (AMD EPYC).", "PBEsol single point with band energies (24 atoms, 18 k-points, bands at 48 k-points): 14 s on 16 vCPUs (AMD EPYC).", "PBEsol single point with band energies (24 atoms, 18 k-points, bands at 22 k-points): 27 s on 4 vCPUs (AMD EPYC).", "Together these used 24 vCPU-minutes."]}}